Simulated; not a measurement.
{"defect": "Ge in place of Si", "place": "1.2 Å into the amorphous SiO₂ from interface 2, the first interface of SiO₂ with HfO₂", "stack": "HfO₂/SiO₂ on Si(001)", "series": ["Ge on the Si site of amorphous SiO₂ in a stack of HfO₂/SiO₂ on Si(001), by its depth at interface 2, the first interface of SiO₂ with HfO₂"], "model": "The clean cell has 289 atoms and is 10.9 × 10.9 Å in the plane. It repeats 16 Å of Si, 6 Å of amorphous SiO₂, 10 Å of amorphous HfO₂ and 6 Å of amorphous SiO₂, with no vacuum. The cell is a periodic stack of 16 Å of Si(001), at its own r²SCAN lattice in the plane, and 10 Å of amorphous HfO₂, of about 9.5 g/cm³, with 6 Å of amorphous SiO₂ between them on each side. The channel's two faces have 24 Si–O and 4 Si–H bonds, and 2 Si–Si between their own atoms. The film has just enough oxygen to close every shell. The learned potentials NEP89 and PET-MAD melted the film and cooled it over about 160 ps, with restraints that kept the faces' chosen bonds, the layers and a small dipole, and kept it from crystallising. It was chosen from several such quenches for a clean gap and a weak field in the channel, in r²SCAN. r²SCAN made and undid 24 defects in it, to let it settle, and relaxed its atoms and its period. A real interface has many local structures, and this is only one model.", "method": "Plane-wave PAW DFT in our DFT code, with waves that fade out about a cutoff of 510 eV and end at 561, the one k-point (¼, ¼, ¼) and 0.01 eV of Gaussian smearing. The meta-GGA r²SCAN and the screened hybrid HSE06 each relaxed all the atoms, at a fixed lattice. The learned potential PET-MAD, which knows no charge, relaxed 48 starts near this site and proposed 14 forms. Rough neutral single points, and then the relaxed states' orbitals, suggested which charges could be stable with the Fermi level between about -1.6 and 2.7 eV on HSE06's scale below. No charge past ±4 was tried, nor past ±2 in a cell that differs from the clean one only by an O atom or an added H. r²SCAN relaxed the likeliest forms, and some that were built by rule, with the charge 0, −1 or −2. In each charge that it held, it also relaxed any new form among the lowest two that another learned potential found from those forms and 32 or more distortions. That search had two rounds, whose starts and forms are counted together, repeats included. The second had more and other distortions, and handed up to twice as many forms to r²SCAN. HSE06 relaxed the lowest of them and further starts, with the charge 0, −1 or −2. Each charge's lowest state was then solved again, in every functional, with a free spin and a search for lower electronic states. A charge counts only if it stays at the defect. Its periodic images are removed by this study's own solution of Komsa and Pasquarello's model, with a Gaussian charge and a fitted dipole between layers of calculated permittivity, lined up at the far atoms. As a check, HSE06 relaxed each state again in a cell of twice the area, without that search. A layer's band edges are calculated apart, in the same functional on a k-mesh, and lined up by the potential at its inner atoms. They are the bulk material's, and lack a thin layer's confinement, though a monolayer's are those of the lone sheet. A crystal's have r²SCAN's shift from spin–orbit coupling, which nothing else has, and a glass's lie in the tails of its bands. No energy has vibrations or temperature.", "known_errors": "Against 10 measured levels of dangling bonds at Si and SiC under SiO₂, HSE06 was 0.58 eV off on average (28% of the gap). That failed our check, as it did no better between like cases than predicting no change. On Si its +1/0 levels were on average 0.31 eV too low (28%), and its 0/−1 levels 0.13 eV too high (12%). On SiC those of a C adatom over a second-layer C, which may not be the measured centre, were 2.01 eV too high (62%). Against 46 measured levels of main-group defects in bulk crystals, placed in the middle of such stacks' channels, HSE06 gave a value for 43, and was 0.13 eV off on average (7% of the gap). That missed our marks, but beat predicting no change between like cases. Against 24 measured levels of transition metals placed likewise, HSE06 was 0.18 eV off on average (13% of the gap). That passed our check. Against 9 measured levels in insulators, which are less surely assigned, HSE06 gave a value for 7, and was 0.54 eV off on average (8% of the insulator's calculated gap), mostly too low. That missed our marks, but beat predicting no change between like cases. Against 36 measured valence offsets at insulators, HSE06 was 0.73 eV off on average (36% of their size), mostly too low. That missed our marks, but beat predicting no change between like cases. HSE06's isotropic hyperfine couplings were a median of 22% from 9 measured ones. That missed our marks, but beat predicting no change between like cases. This stack's HSE06 barrier for holes from Si into amorphous SiO₂, as a mean over its interfaces, is 0.61 eV (14%) under the median of 4 laboratories' measurements. This stack's HSE06 barrier for holes from amorphous HfO₂ into amorphous SiO₂, as a mean over its interfaces, is 0.54 eV (53%) under the median of 2 laboratories' measurements. This stack's HSE06 barrier for electrons from the valence edge of Si into amorphous SiO₂, as a mean over its interfaces, is 0.63 eV (15%) under the median of 2 laboratories' measurements. A 4×4 k-mesh moved r²SCAN's formation energies of seven defects by up to 0.03 eV (about 1%) in a stack on Si that is 12 Å wide, and a Si vacancy's by 0.18 eV (about 5%) in one of 11 Å. The search for forms had one round unless the method says two, and it can miss a lower one, above all in a glass. After one round, a harder search put some charge over 0.1 eV lower in r²SCAN in 18 of 70 random defects, by 0.55 eV on average (19% of those formation energies) and up to 1.3. After two, a third round did so in 8 of 50 others, by 0.47 eV on average (23% of those formation energies) and up to 1.0. A state with fewer than two unpaired electrons had our DFT code's light search for lower electronic states, and its standard one lowered none of 180 such states. In 139 defects, VASP's r²SCAN levels on the same structures differed by 0.02 eV on average (0.8% of the first layer's HSE06 gap).", "notes": ["In HSE06 these atoms have left their sites in the clean stack, by up to 1.8 Å: in charge −1 and −2, O139 and O252. The energies and levels of such a charge include that rearrangement.", "In HSE06's charge −2 the stack has rebonded well beyond the defect, and an atom over 5 Å away has moved by over 1 Å. Its energy and levels include that rearrangement.", "The defect may have further levels in its own layer's wider gap, since a charge whose orbital lies in the bands of Si can't be kept on it here.", "At a level outside the gap of Si, one of the two charges would in time give its carrier to those bands. It stays at the defect here, since this thin cell's gap is wider or its own atoms hold it."], "conventions": "Edges, levels and orbitals count from each functional's own valence edge of Si, where that layer comes nearest to the defect. A formation energy has the Fermi level there, and exchanges atoms with Ge and Si. A solid element has its r²SCAN structure, a dense k-mesh, and no spin unless it's Cr, Mn, Fe, Co or Ni. Atoms keep their numbers in the clean stack. The near atoms' places count from the defect's centre, with z across the layers. Each is at its periodic image nearest that, so a bond may cross the cell's edge. An IAO charge is an atom's charge in our DFT code's intrinsic atomic orbitals. A distortion includes any shift of whole layers against each other, which so small a cell can exaggerate.", "the_site_in_the_clean_stack_in_HSE06": {"atoms": [{"atom": "Si282", "bonds_angstrom": ["O 1.606", "O 1.621", "O 1.630", "O 1.634"], "bond_angles_degrees": [101.0, 106.5, 107.2, 109.0, 113.4, 119.9], "iao_charge": 1.77}]}, "band_edges_eV": {"HSE06": {"Si": {"valence": 0.0, "conduction": 1.13}, "amorphous SiO₂": {"valence": -3.59, "conduction": 3.88}, "amorphous HfO₂": {"valence": -3.2, "conduction": 2.36}}, "HISS": {"Si": {"valence": 0.0, "conduction": 1.41}, "amorphous SiO₂": {"valence": -4.1, "conduction": 4.44}, "amorphous HfO₂": {"valence": -3.63, "conduction": 2.73}}, "TASK": {"Si": {"valence": 0.0, "conduction": 1.0}, "amorphous SiO₂": {"valence": -3.35, "conduction": 5.15}, "amorphous HfO₂": {"valence": -2.93, "conduction": 2.39}}, "r²SCAN": {"Si": {"valence": 0.0, "conduction": 0.76}, "amorphous SiO₂": {"valence": -3.0, "conduction": 3.36}, "amorphous HfO₂": {"valence": -2.68, "conduction": 1.77}}, "G₀W₀ from HSE06, in the bulk crystal, on HSE06's scale, with no like correction to the defect's levels": {"known_error": "G₀W₀'s edges aren't shown to be better than the hybrids'. It has no vertex terms or vibrations, its gap of Si is 1.41 eV, or 26% over the 1.12 measured at room temperature, and a start from r²SCAN made seven crystals' gaps 6 to 15% narrower.", "Si": {"valence": -0.55, "conduction": 0.86}}}, "lowest held charges as the Fermi level rises through the gap of Si": {"HSE06": ["0", "−2"], "HISS": ["0", "−2"], "TASK": ["0", "−2"], "r²SCAN": ["0", "−2"]}, "charge_transition_levels": [{"charges": "0/−1", "eV": {"HSE06": 1.46, "HISS": 1.82, "TASK": 1.14, "r²SCAN": 1.01}, "against Si": {"over the conduction edge": ["HSE06", "HISS", "TASK", "r²SCAN"]}, "in_HSE06": {"both_charges_can_be_the_lowest": false, "mass_weighted_distortion_angstrom_root_u": 14.5, "note": "The two charges differ in their bonds, so the distortion and any relaxation energy include that rebonding, which may have a barrier.", "from the edges of Si, eV": {"over_valence": 1.46, "under_conduction": -0.33}, "from the edges of amorphous SiO₂, eV": {"over_valence": 5.05, "under_conduction": 2.42}, "from the edges of amorphous HfO₂, eV": {"over_valence": 4.65, "under_conduction": 0.9}, "eV in a cell of twice the area": 1.32}}, {"charges": "0/−2", "eV": {"HSE06": 0.72, "HISS": 1.0, "TASK": 0.49, "r²SCAN": 0.38}, "against Si": {"in the gap": ["HSE06", "HISS", "TASK", "r²SCAN"]}, "in_HSE06": {"both_charges_can_be_the_lowest": true, "mass_weighted_distortion_angstrom_root_u": 16.4, "note": "The two charges differ in their bonds, so the distortion and any relaxation energy include that rebonding, which may have a barrier.", "from the edges of Si, eV": {"over_valence": 0.72, "under_conduction": 0.41}, "from the edges of amorphous SiO₂, eV": {"over_valence": 4.31, "under_conduction": 3.16}, "from the edges of amorphous HfO₂, eV": {"over_valence": 3.92, "under_conduction": 1.64}, "eV in a cell of twice the area": 0.66}}, {"charges": "−1/−2", "eV": {"HSE06": -0.02, "HISS": 0.19, "TASK": -0.15, "r²SCAN": -0.25}, "against Si": {"under the valence edge": ["HSE06", "TASK", "r²SCAN"], "in the gap": ["HISS"]}, "in_HSE06": {"both_charges_can_be_the_lowest": false, "mass_weighted_distortion_angstrom_root_u": 7.9, "note": "The two charges differ in their bonds, so the distortion and any relaxation energy include that rebonding, which may have a barrier.", "from the edges of Si, eV": {"over_valence": -0.02, "under_conduction": 1.14}, "from the edges of amorphous SiO₂, eV": {"over_valence": 3.58, "under_conduction": 3.89}, "from the edges of amorphous HfO₂, eV": {"over_valence": 3.18, "under_conduction": 2.37}, "eV in a cell of twice the area": 0.01}}], "U = E(q+1) + E(q−1) − 2E(q), in eV, by q": {"−1": {"HSE06": -1.47, "HISS": -1.63, "TASK": -1.29, "r²SCAN": -1.25}}, "charge_states": [{"charge": "0", "formation_energy_eV": {"HSE06": 3.67, "HISS": 3.88, "r²SCAN": 3.74}, "in_HSE06": {"net_spin_moment_mu_B": 0, "atoms": [{"atom": "Ge290", "bonds_angstrom": {"O190": 1.717, "O139": 1.745, "O169": 1.747, "O127": 1.75}, "bond_angles_degrees": [96.5, 104.7, 106.4, 110.5, 114.8, 124.2], "iao_charge": 1.63}], "new_bonds_angstrom": {"O127–Ge290": 1.75, "O139–Ge290": 1.75, "O169–Ge290": 1.75, "O190–Ge290": 1.72}, "largest_move_of_a_host_atom_angstrom": {"within 5 Å": 0.23, "beyond": 0.12}, "included_correction_for_periodic_images_eV": 0.0, "near_atoms_angstrom": {"Ge290": [0.0, 0.0, 0.0], "O190": [1.53, -0.72, 0.28], "O139": [0.04, 1.56, 0.79], "O169": [-0.54, 0.58, -1.56], "O127": [-1.15, -1.13, 0.67], "Si160": [-1.09, -0.48, -2.66], "Si271": [-2.51, -0.81, 1.46], "O130": [0.1, -0.14, 3.05], "O220": [0.1, -1.56, -2.7], "Hf230": [1.22, 1.5, 2.6], "O143": [-3.07, 0.61, 0.92], "O236": [-2.57, -0.93, -2.16], "O249": [2.92, 1.42, 1.3], "Hf260": [3.38, -0.68, 1.08], "Hf140": [-0.36, 3.66, 0.55], "O242": [2.64, 2.62, -1.14], "Si251": [1.48, -2.41, -2.73]}}, "change of HSE06's formation energy in a cell of twice the area, eV": 0.0, "higher_forms_without_the_electronic_search": {"HSE06": [{"eV_higher": 0.29, "net_spin_moment_mu_B": 0, "new_bonds_angstrom": {"O127–Ge290": 1.72, "O139–Ge290": 1.73, "Hf140–O169": 2.08, "O165–Hf274": 2.39, "O190–Ge290": 1.68, "O220–Ge290": 1.93, "Hf239–O286": 2.1}, "broken_bonds_angstrom": {"Hf136–O165": 2.86, "Hf140–O286": 3.59}}], "r²SCAN": [{"eV_higher": 0.14, "net_spin_moment_mu_B": 0, "new_bonds_angstrom": {"O127–Ge290": 1.72, "O139–Ge290": 1.73, "Hf140–O169": 2.07, "O165–Hf274": 2.36, "O190–Ge290": 1.68, "O220–Ge290": 1.94}, "broken_bonds_angstrom": {"Hf136–O165": 2.88, "Hf140–O286": 3.56}}, {"eV_higher": 1.21, "net_spin_moment_mu_B": 0, "new_bonds_angstrom": {"O127–Ge290": 1.71, "O139–Si269": 1.68, "O169–Ge290": 1.79, "Hf182–O252": 1.97, "O190–Ge290": 1.67, "O220–Ge290": 1.96}, "broken_bonds_angstrom": {"Hf230–O252": 3.58, "O252–Si269": 3.25}}]}}, {"charge": "−1", "formation_energy_eV": {"HSE06": 5.13, "HISS": 5.69, "r²SCAN": 4.74}, "in_HSE06": {"net_spin_moment_mu_B": 1, "atoms": [{"atom": "Ge290", "bonds_angstrom": {"O190": 1.739, "O127": 1.763, "O169": 1.781, "Hf230": 3.055}, "bond_angles_degrees": [79.5, 106.3, 109.9, 113.1, 115.2, 129.6], "iao_charge": 1.22}, {"atom": "Hf230", "bonds_angstrom": {"O265": 1.98, "O130": 2.023, "O277": 2.047, "O139": 2.203, "O249": 2.21, "O158": 2.252, "Ge290": 3.055}, "iao_charge": 1.47, "iao_charge_in_the_clean_stack": 1.52}, {"atom": "O252", "bonds_angstrom": {"Hf140": 1.929, "Hf182": 1.976}, "bond_angles_degrees": [107.2], "iao_charge": -0.72, "iao_charge_in_the_clean_stack": -0.84}, {"atom": "Si269", "bonds_angstrom": {"O163": 1.566, "O242": 1.609, "O249": 1.648, "O139": 1.672}, "bond_angles_degrees": [92.3, 102.8, 106.2, 115.6, 117.3, 121.1], "iao_charge": 1.77, "iao_charge_in_the_clean_stack": 1.76}], "new_bonds_angstrom": {"O127–Ge290": 1.76, "O139–Si269": 1.67, "O169–Ge290": 1.78, "Hf182–O252": 1.98, "O190–Ge290": 1.74, "Hf230–Ge290": 3.05, "Hf239–O286": 2.17}, "broken_bonds_angstrom": {"Hf230–O252": 3.51, "O252–Si269": 3.28}, "largest_move_of_a_host_atom_angstrom": {"within 5 Å": 1.54, "beyond": 1.72}, "hirshfeld_spins": {"Ge290": 0.44, "O190": 0.14, "O127": 0.09, "Hf230": 0.08}, "hyperfine_couplings_MHz": [{"atom": "Ge290", "isotope": "Ge-73", "isotropic": -479.0, "principal_values": [-521.5, -458.3, -457.2]}, {"atom": "O169", "isotope": "O-17", "isotropic": -76.4, "principal_values": [-94.3, -67.9, -67.1]}, {"atom": "O190", "isotope": "O-17", "isotropic": -41.5, "principal_values": [-91.5, -16.6, -16.2]}, {"atom": "O139", "isotope": "O-17", "isotropic": -49.0, "principal_values": [-66.0, -40.6, -40.4]}], "localised_orbitals": [{"eV": -1.36, "spin": "up", "filling": 1.0, "share_on_the_near_atoms": 0.9, "largest_shares": {"Ge290": 0.39, "O190": 0.14, "O127": 0.1, "O139": 0.08}}, {"eV": 1.02, "spin": "down", "filling": 0.0, "share_on_the_near_atoms": 0.92, "largest_shares": {"Ge290": 0.41, "O190": 0.13, "O127": 0.09, "O139": 0.07}}], "included_correction_for_periodic_images_eV": -0.09, "near_atoms_angstrom": {"Ge290": [-0.01, -0.01, 0.23], "O169": [-0.49, 0.64, -1.36], "O190": [1.57, -0.74, 0.28], "O127": [-1.23, -1.19, 0.68], "Si160": [-0.98, -0.31, -2.58], "O139": [1.1, 2.6, 0.75], "Si271": [-2.57, -0.78, 1.46], "O130": [0.07, -0.18, 3.06], "O220": [0.3, -1.27, -2.86], "Hf230": [1.21, 1.44, 2.63], "O143": [-3.06, 0.67, 0.91], "O236": [-2.42, -0.93, -2.15], "O249": [3.02, 1.32, 1.38], "Hf260": [3.43, -0.71, 1.07], "Si269": [2.73, 2.6, 0.39], "Si251": [1.56, -2.27, -2.75], "O242": [2.84, 2.46, -1.21], "O158": [2.46, -0.32, 3.23], "O277": [-0.49, 2.39, 3.27], "Hf140": [-0.27, 4.15, 0.78], "Hf182": [0.24, -4.33, 2.73], "O265": [2.33, 2.25, 4.04], "O163": [3.6, 3.74, 1.03], "O252": [1.02, 4.9, 2.0]}}, "change of HSE06's formation energy in a cell of twice the area, eV": -0.14, "higher_forms_without_the_electronic_search": {"r²SCAN": [{"eV_higher": 0.54, "net_spin_moment_mu_B": 1, "new_bonds_angstrom": {"O127–Ge290": 1.82, "O139–Ge290": 1.83, "O169–Ge290": 1.9, "O190–Hf230": 2.26, "O190–Ge290": 1.89}}, {"eV_higher": 1.0, "net_spin_moment_mu_B": 1, "new_bonds_angstrom": {"O127–Ge290": 1.82, "O139–Ge290": 1.9, "O169–Ge290": 1.75, "O190–Hf230": 2.23, "O190–Ge290": 1.88, "Hf245–O249": 2.55}, "broken_bonds_angstrom": {"O139–Hf230": 3.86}}]}}, {"charge": "−2", "formation_energy_eV": {"HSE06": 5.12, "HISS": 5.88, "r²SCAN": 4.5}, "in_HSE06": {"net_spin_moment_mu_B": 0, "atoms": [{"atom": "Ge290", "bonds_angstrom": {"O169": 1.816, "O127": 1.821, "O190": 1.903}, "bond_angles_degrees": [100.3, 102.2, 108.6], "iao_charge": 0.9}, {"atom": "Hf230", "bonds_angstrom": {"O130": 2.03, "O265": 2.076, "O277": 2.134, "O139": 2.183, "O158": 2.243, "O249": 2.275, "O190": 2.37}, "iao_charge": 1.4, "iao_charge_in_the_clean_stack": 1.52}, {"atom": "O252", "bonds_angstrom": {"Hf140": 1.931, "Hf182": 1.962}, "bond_angles_degrees": [108.6], "iao_charge": -0.71, "iao_charge_in_the_clean_stack": -0.84}, {"atom": "Si269", "bonds_angstrom": {"O163": 1.561, "O242": 1.621, "O139": 1.641, "O249": 1.657}, "bond_angles_degrees": [95.8, 104.0, 104.8, 113.3, 116.7, 121.7], "iao_charge": 1.78, "iao_charge_in_the_clean_stack": 1.76}], "new_bonds_angstrom": {"O127–Ge290": 1.82, "O139–Si269": 1.64, "O169–Ge290": 1.82, "Hf182–O252": 1.96, "O190–Hf230": 2.37, "O190–Ge290": 1.9, "Hf239–O286": 2.19, "Hf245–O249": 2.55}, "broken_bonds_angstrom": {"Hf230–O252": 3.68, "O252–Si269": 3.36}, "largest_move_of_a_host_atom_angstrom": {"within 5 Å": 1.74, "beyond": 1.77}, "localised_orbitals": [{"eV": -0.81, "spin": "both", "filling": 1.0, "share_on_the_near_atoms": 0.92, "largest_shares": {"Ge290": 0.41, "O190": 0.11, "O127": 0.1}}], "included_correction_for_periodic_images_eV": -0.34, "near_atoms_angstrom": {"Ge290": [-0.29, 0.4, 0.32], "O190": [1.46, -0.25, 0.65], "O169": [-0.49, 0.66, -1.47], "O127": [-1.26, -1.12, 0.6], "Si160": [-1.01, -0.35, -2.59], "Hf230": [1.18, 1.29, 2.43], "Si271": [-2.57, -0.77, 1.44], "O139": [1.3, 2.69, 0.75], "O130": [0.06, -0.24, 3.15], "O220": [0.23, -1.35, -2.91], "O143": [-3.13, 0.68, 0.93], "O236": [-2.48, -0.94, -2.17], "Hf260": [3.37, -0.67, 1.09], "O249": [3.26, 1.43, 1.51], "Si251": [1.5, -2.32, -2.76], "Si269": [2.9, 2.63, 0.42], "O242": [2.96, 2.38, -1.18], "O277": [-0.47, 2.37, 3.22], "O158": [2.48, -0.36, 3.21], "Hf140": [-0.21, 4.08, 0.85], "O265": [2.25, 2.2, 3.96], "Hf182": [0.24, -4.3, 2.71], "O252": [1.05, 4.94, 2.02], "O163": [3.75, 3.86, 0.89]}}, "change of HSE06's formation energy in a cell of twice the area, eV": -0.11, "higher_forms_without_the_electronic_search": {"HSE06": [{"eV_higher": 0.04, "net_spin_moment_mu_B": 0, "new_bonds_angstrom": {"O127–Ge290": 1.83, "O139–Si269": 1.64, "O169–Ge290": 1.84, "Hf182–O252": 1.96, "O190–Ge290": 1.82, "Hf230–Ge290": 2.76, "Hf239–O286": 2.16}, "broken_bonds_angstrom": {"Hf230–O252": 3.59, "O252–Si269": 3.33}}], "r²SCAN": [{"eV_higher": 0.03, "net_spin_moment_mu_B": 0, "new_bonds_angstrom": {"O127–Ge290": 1.83, "O139–Si269": 1.65, "O169–Ge290": 1.85, "Hf182–O252": 1.96, "O190–Ge290": 1.83, "Hf230–Ge290": 2.76}, "broken_bonds_angstrom": {"Hf230–O252": 3.59, "O252–Si269": 3.32}}, {"eV_higher": 0.26, "net_spin_moment_mu_B": 0, "new_bonds_angstrom": {"O127–Ge290": 1.79, "O139–Ge290": 1.84, "Hf140–O169": 2.0, "Si160–Ge290": 2.42, "O190–Ge290": 1.78}, "broken_bonds_angstrom": {"Hf140–O286": 3.57}}, {"eV_higher": 1.75, "net_spin_moment_mu_B": 0, "new_bonds_angstrom": {"O127–Ge290": 1.91, "O139–Ge290": 1.95, "O169–Ge290": 2.07, "O190–Hf230": 2.1, "O190–Ge290": 2.07}}]}}], "to_add_to_HSE06's_formation_energies_eV": {"with Si from amorphous SiO₂ that is in equilibrium with the element O": -8.58}, "agreement_of_the_functionals": {"formation_energies_of_one_sign": "3 of 3"}, "levels_in_a_second_code_eV": {"about": "Single points in VASP 6.6.1, at 600 eV in r²SCAN and 450 eV in HSE06, on the same structures, in the lowest of the spins tried and with no test of where the charge lies, with the same correction, and lined up with our DFT code's band edges by the middle of the clean cell's gap.", "r²SCAN": {"0/−1": 0.95, "0/−2": 0.34, "−1/−2": -0.28}}, "run_times": ["r²SCAN relaxation in our DFT code, 19 runs (289 atoms): 156 to 2,639 s each on 16 vCPUs (AMD EPYC, Intel Xeon, Intel Xeon Platinum 8488C).", "search of the defect's forms with the learned potential PET-MAD, 2 runs (289 atoms): 361 to 404 s each on 16 vCPUs (AMD EPYC).", "r²SCAN single point with a search for lower states in our DFT code, 4 runs (289 atoms): 184 to 308 s each on 32 vCPUs (AMD EPYC).", "r²SCAN rough single points on the proposed forms in our DFT code, 4 runs (289 atoms): 141 to 310 s each on 16 vCPUs (AMD EPYC, AMD EPYC 9755, Intel Xeon).", "relaxations with a learned potential, and not DFT, 6 runs (289 atoms): 7 to 14 s each on one shared H100.", "r²SCAN relaxation in our DFT code, 3 runs (289 atoms): 19 to 29 s each on one H100.", "r²SCAN single point with a search for lower states in our DFT code, 2 runs (289 atoms): 20 to 27 s each on one H100.", "HSE06 relaxation in our DFT code (289 atoms): 481 s on 32 vCPUs (AMD EPYC).", "HSE06 single point with a search for lower states in our DFT code, 6 runs (289 atoms): 74 to 481 s each on one H100.", "HSE06 relaxation in our DFT code, 8 runs (289 to 578 atoms): 25 to 171 s each on one H100.", "HISS single point with a search for lower states in our DFT code, 3 runs (289 atoms): 95 to 118 s each on one H100.", "HISS single point with a search for lower states in our DFT code (289 atoms): 100 s on one H200.", "TASK single point with a search for lower states in our DFT code, 3 runs (289 atoms): 21 to 27 s each on one H100.", "TASK single point with a search for lower states in our DFT code (289 atoms): 215 s on 32 vCPUs (AMD EPYC).", "HSE06 relaxation in our DFT code (578 atoms): 81 s on one H200."]}